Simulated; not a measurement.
{"formula": "CaNi3(CO3)4", "space_group": "R32", "property": "lattice thermal conductivity", "of": {"temperature_K": 600}, "method": {"name": "the phonons' Boltzmann equation with three-phonon, four-phonon and isotope scattering but none by spins, and wave-like tunnelling between branches, on forces from r²SCAN+U", "program": "The DFT code, and phono3py 4.13, with our own scripts for the force constants, the four-phonon rates and the isotopes' scattering", "known_error": "In our test of r²SCAN near 300 K on 7 crystals with such strongly damped phonons, it was typically a factor of 1.4 from the measured value, and mostly too low. None of those was a metal or a magnet, or held hydrogen. Our first tests had four-phonon rates from the quartic constants alone. With this record's method, on r²SCAN's or r²SCAN+rVV10's forces from the DFT code, 68 crystals' conductivities near 300 K lay a median of 12% above their measured values, and missed them by a factor of 1.3 on average. Most of those have no molecular ion."}, "notes": ["The crystal is taken as perfectly ordered, and any mixing of its elements on one kind of site, as in a solid solution, would usually lower the conductivity, and greatly if their masses differ widely.", "The conductivity is a mean over directions, for the perfect lattice as it is at 0 K, whether or not that survives to this temperature.", "The force constants were fitted to the forces in 70 randomly displaced supercells, with Born charges found by perturbation theory with PBEsol+U, on the crystal as relaxed in that, with a U of 6.2 eV on Ni.", "The strongest bonds set the cubic forces' share, which says little of a loosely held atom.", "The carriers' medians are weighted by the heat that each mode carries, and that of the free path needn't be the product of the other two. These medians follow whichever modes still carry the heat, so more scattering can raise them.", "Branches are counted from the lowest at each wavevector.", "The phonons' mesh has 375 wavevectors, and a listed mode's share of the heat is that of all its equivalent wavevectors together. The modes nearest Γ also stand for the longer waves that the mesh misses, so their shares, and those of the lowest frequencies, depend on the mesh. The four-phonon rates are sampled at random, so the lifetime and share of a mode that is scattered mostly that way can be far off.", "Tunnelling between branches is in the conductivity, and is left out of the shares of the heat and of the medians.", "An element's sites are numbered in the order in which the structure lists them.", "The heat capacity and the diffusivity too are the vibrations' alone.", "Wavevectors q are in the reciprocal axes of the conventional cell. After ≡ comes the shortest equivalent one.", "The remaining notes are on the crystal's structure and ground state.", "In our tests on oxides of divalent Mn or Ni, the gap in r²SCAN with a U was mostly too narrow, by up to 1.8 eV.", "r²SCAN+U can choose the wrong magnetic order, or give one to a crystal that really has none."], "caution": "Some of these results are doubtful; see the notes after them.", "values": {"conductivity_W_per_m_K": 1.9, "conductivity_by_axis_W_per_m_K": {"a": 1.8, "b": 1.8, "c": 1.9}, "isotopically_pure_conductivity_W_per_m_K": 1.9, "conductivity_in_100_nm_grains_W_per_m_K": 1.8, "frequency_below_which_heat_is_carried_in_100_nm_grains_cm-1": {"50%": 114, "90%": 262}, "percent_of_heat_by_the_lowest_three_branches_in_100_nm_grains": 46, "lattice_thermal_diffusivity_mm2_per_s": 0.55, "isochoric_heat_capacity_MJ_per_m3_K": 3.42, "heat_carriers": {"median_free_path_nm": null, "median_speed_km_per_s": 2.8, "median_lifetime_ps": null, "percent_of_heat_capacity_that_carries_half_the_heat": null}, "frequency_below_which_heat_is_carried_cm-1": {"50%": 108, "90%": 252}, "percent_of_heat_by_frequency_cm-1": {"0 to 100": 46, "100 to 200": 37, "200 to 300": 9, "300 to 400": 3, "400 to 500": 0, "500 to 600": 0, "600 to 700": 0, "700 to 800": 0, "800 to 900": 0, "over 900": 5}, "percent_of_heat_by_branch": {"1": 13, "2": 26, "3": 9, "4": 9, "5": 4, "6": 3, "7 to 60": 35}, "modes_that_carry_the_most_heat": [{"branch": 2, "at": "q = (1/5, 0, 1/5)", "equivalent_wavevectors": 6, "frequency_cm-1": 44, "speed_km_per_s": 3.9, "lifetime_ps": null, "percent_of_heat": null}, {"branch": 2, "at": "q = (1/5, 0, 0)", "equivalent_wavevectors": 6, "frequency_cm-1": 35, "speed_km_per_s": 4.5, "lifetime_ps": null, "percent_of_heat": null}, {"branch": 4, "at": "q = (1/5, 0, 0)", "equivalent_wavevectors": 6, "frequency_cm-1": 65, "speed_km_per_s": 6.9, "lifetime_ps": null, "percent_of_heat": null}, {"branch": 2, "at": "q = (0, 0, 1/5)", "equivalent_wavevectors": 2, "frequency_cm-1": 29, "speed_km_per_s": 3.5, "lifetime_ps": null, "percent_of_heat": null}, {"branch": 1, "at": "q = (1/5, 0, 1/5)", "equivalent_wavevectors": 6, "frequency_cm-1": 31, "speed_km_per_s": 2.8, "lifetime_ps": null, "percent_of_heat": null}, {"branch": 2, "at": "q = (0, 1/5, 1/5)", "equivalent_wavevectors": 6, "frequency_cm-1": 53, "speed_km_per_s": 4.4, "lifetime_ps": null, "percent_of_heat": null}, {"branch": 1, "at": "q = (0, 1/5, 1/5)", "equivalent_wavevectors": 6, "frequency_cm-1": 45, "speed_km_per_s": 4.0, "lifetime_ps": null, "percent_of_heat": null}, {"branch": 3, "at": "q = (0, 0, 1/5)", "equivalent_wavevectors": 2, "frequency_cm-1": 54, "speed_km_per_s": 6.1, "lifetime_ps": null, "percent_of_heat": null}], "heat_capacity_weighted_anharmonic_linewidth_percent_of_frequency": 4.9, "that_linewidth_without_four_phonon_scattering_percent": 3.1, "cubic_forces_at_classical_thermal_displacements_percent_of_harmonic": 18, "four_phonon_percent_of_heat_carrying_phonons_scattering": 37, "tunnelling_percent_of_conductivity": 41}, "structure": {"cell": {"a": 9.466, "c": 7.713}, "sites": [["Ca", "3a", 0, 0, 0], ["Ni", "9d", 0.5435, 0, 0], ["C", "3b", 0, 0, 0.5], ["C", "9e", 0.4547, 0, 0.5], ["O", "9e", 0.5913, 0, 0.5], ["O", "9e", 0.8643, 0, 0.5], ["O", "18f", 0.0109, 0.2078, 0.1823]], "relaxed_in": "r²SCAN+U (U = 2.4 eV on Ni)", "starting_structure": "a calculated one from the Open Quantum Materials Database"}, "ground_state": {"method": "r²SCAN+U", "program": "dft", "energy_above_hull_meV_per_atom": 22, "magnetic_order": "ferrimagnetic", "kind_of_order_is_decided_in_this_method": false}, "notes_on_the_results": {"notes": ["The isotopes' scattering is by Tamura's formula, with each atom's density of modes from our own sum over 16,666 wavevectors, in place of phono3py's widths.", "The four-phonon rates are our own sum of the golden rule. Beside the quartic constants, their amplitude has the cubic ones in second order, which cancel much of the quartic term where stiff bonds swing.", "Resonances, which the three-phonon rates already count, are subtracted from the four-phonon ones, and a rate that then falls below zero is set to zero.", "The forces are those of the ferrimagnetic state that was calculated, at 0 K. Its spins then have less symmetry than the crystal, so the fit averages the force constants over their domains, and misses the harmonic forces by 0.7%. Heat that the spins carry is left out, and so is their scattering of phonons. That scattering would lower the lattice's part, above all where the spins are disordered. In our test at 300 K, MnF₂, MnO and MnTe, and NiO and Fe₂O₃ with a U, came out at 0.7 to 1.4 times their measured conductivities, but Cr₂O₃ at 3.4 times.", "In a piezoelectric crystal single modes' lifetimes are sensitive to the dynamical quadrupoles, which are left out. So the listed modes have no lifetimes or shares of the heat, and only the speed is given for the carriers.", "The conductivity would be 57% higher without four-phonon scattering, and unchanged in the relaxation-time approximation.", "Our own correction for the longest sound waves, which phono3py's mesh samples poorly, gives 6% of the conductivity.", "The grains' walls are taken to scatter every phonon. The conductivity in grains includes 0.77 W/(m K) of tunnelling, which was calculated again with the walls' scattering added to the modes' widths.", "Tunnelling isn't calculated again for the mean values without four-phonon scattering and with one isotope of each element, but is held at 0.77 W/(m K).", "By the fitted force constants, the lowest optical mode at Γ is 56 cm⁻¹, with 61% of its kinetic energy on O (36% on O1 and 23% on O3), 25% on Ca and 13% on Ni; and the lowest mode of the waves that double the cell, at q = (0, 1/2, 1) ≡ (1/2, 1/2, 0), is 39 cm⁻¹, with 75% of its kinetic energy on O (62% on O1) and 18% on Ni. Under 40 cm⁻¹ the fit can be off by tens of cm⁻¹, and can hide a weak instability. A mode can be low because its atoms are heavy, so these shares needn't show which atom is held most loosely.", "At 600 K its phonons are strongly damped. Heat then also shifts their frequencies, which is left out, and can change the value by a third or more.", "A separate calculation of its harmonic spectrum, by frozen waves, found no imaginary mode at its own wavevectors.", "The remaining notes are on the crystal's structure and ground state.", "The magnetic order is undecided, since the lowest states are too close to rank with confidence.", "The gap depends on the order: in r²SCAN+U and on the same k-points, another state, with opposed spins and no net moment, has a gap that is 0.20 eV wider."]}, "run_times": {"this_property": ["Drawing of randomly displaced supercells: 2 s on 4 vCPUs (AMD EPYC).", "r²SCAN+U single point, 74 runs (spin-polarised): from 8 s (60 atoms, 4 k-points) to 39 s (100 atoms, 9 k-points) on 16 vCPUs, summing to 24 min.", "PBEsol+U single point (20 atoms, 54 k-points, spin-polarised): 23 s on 4 vCPUs (AMD EPYC).", "PBEsol+U single point (20 atoms, 200 k-points, spin-polarised): 23 s on 16 vCPUs (AMD EPYC).", "PBEsol+U relaxation (20 atoms, 54 k-points, spin-polarised, 5 steps): 13 s on 16 vCPUs (AMD EPYC).", "PBEsol+U single point with band energies, 3 runs (20 atoms, 200 k-points, spin-polarised): from 24 s (bands at 33 k-points) to 35 s (bands at 116 k-points) on 16 vCPUs (AMD EPYC), summing to 86 s.", "PBEsol+U DFPT permittivity and Born charges with their ground state (20 atoms, 48 k-points, further k-points of its own for the field's response, spin-polarised): 47 s on 16 vCPUs (AMD EPYC).", "phono3py and our own script, phonon Boltzmann transport with three-phonon scattering and randomly sampled four-phonon processes, after a fit of force constants to given forces (20 atoms, 375 three-phonon q-points): 11 min on 16 vCPUs (Intel Xeon).", "Together these used 10 vCPU-hours."]}}